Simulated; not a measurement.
{"formula": "Ca2Au4Ga3Sn", "space_group": "P-4m2", "property": "orbital make-up of the electronic states", "method": {"name": "r²SCAN, with Löwdin's projections of the states", "program": "our DFT code", "known_error": "In our tests on 61 crystals, our DFT code and VASP agreed within 0.05 eV on a centre and 1 point on a share nine times in ten, but another choice of orbitals often changes a share by 10 to 60% of itself, and typically moves a centre by 0.1 eV, or by 0.3 for an early metal's d and 0.7 for a metal's p."}, "notes": ["Our DFT code projects the states on free atoms' orbitals, made orthogonal by Löwdin's method, and our own script averages over energy, so counts and shares are approximate.", "A shell's centre is the mean energy of the middle 80% of its filled states, over all its element's atoms, and its marks are the means around their 10% and 90% points. Its count includes its share of the bonds, so a formally empty shell has one too.", "Energies are from the Fermi level, and states are counted down to −12 eV, or −17 for Ga 4s, Ga 4p, Sn 5s and Sn 5p. A shell may have gaps between its marks, so its centre is a mean and needn't be a level. Weight in a distant band can pull a mark far out, and the centre too.", "Densities of states are of both spins, and are converged to about 5%, except beside narrow peaks and in dips. Those at the Fermi level are averaged over about 0.1 eV, so beside a steep edge they take in its tail.", "The rest of the states lies in shells that aren't named, such as most elements' outer s, or in no orbital, as between the atoms. Most metals' empty p shells aren't projected on, so their neighbours' counts and shares take in part of that weight.", "The empty d shell of Ca is projected on for the shares, and not for the counts.", "The d shell of Ca is wide enough to take in part of the neighbours' states, so its weight at the Fermi level can be too high.", "These states are calculated without spin–orbit coupling, which would split Au 5d and Sn 5p."], "structure": {"cell": {"a": 4.417, "c": 10.877}, "sites": [["Ca", "2g", 0, 0.5, 0.2387], ["Au", "1a", 0, 0, 0], ["Au", "1b", 0.5, 0.5, 0], ["Au", "2g", 0, 0.5, 0.6486], ["Ga", "1c", 0.5, 0.5, 0.5], ["Ga", "2g", 0, 0.5, 0.8771], ["Sn", "1d", 0, 0, 0.5]], "relaxed_in": "r²SCAN", "starting_structure": "a calculated one from the Alexandria database"}, "values": {"filled_shells": {"Au 5d": {"electrons_per_atom": 9.6, "centre_eV": -5.19, "lower_mark_eV": -6.4, "upper_mark_eV": -3.8}, "Ga 4s": {"electrons_per_atom": 1.4, "centre_eV": -6.52, "lower_mark_eV": -9.3, "upper_mark_eV": -1.6}, "Ga 4p": {"electrons_per_atom": 2.6, "centre_eV": -3.21, "lower_mark_eV": -7.0, "upper_mark_eV": -0.4}, "Sn 5s": {"electrons_per_atom": 1.5, "centre_eV": -7.61, "lower_mark_eV": -10.3, "upper_mark_eV": -2.2}, "Sn 5p": {"electrons_per_atom": 3.0, "centre_eV": -3.47, "lower_mark_eV": -7.3, "upper_mark_eV": -0.6}}, "states_at_the_fermi_level_per_eV_per_atom": 0.38, "mean_states_per_eV_per_atom_in_ranges_from_the_fermi_level": {"−1.5 to 0 eV": 0.38, "−0.3 to 0 eV": 0.39, "0 to 0.3 eV": 0.38, "0 to 1.5 eV": 0.35}, "shares_at_the_fermi_level_percent": {"Ga 4p": 41, "Ca 3d": 20, "Au 5d": 11, "Sn 5p": 10, "Ga 4s": 6, "Sn 5s": 2, "the rest": 12}, "states_at_the_fermi_level_per_eV_per_atom_of_its_element": {"Ca 3d": 0.37, "Au 5d": 0.1, "Ga 4s": 0.07, "Ga 4p": 0.51, "Sn 5s": 0.065, "Sn 5p": 0.38}}, "ground_state": {"method": "r²SCAN", "program": "our DFT code", "energy_above_hull_meV_per_atom": 16, "magnetic_order": "none"}, "notes_on_the_results": {"notes": ["Within 1.5 eV of the Fermi level the density of states, per eV and atom and averaged over about 0.1 eV, is highest (0.43) at −0.45 eV. Within 1.5 eV of the Fermi level it is lowest (0.31) at +0.85 eV."]}, "run_times": {"this_property": ["Our DFT code, r²SCAN single point with density of states, 2 runs (10 atoms, 256 k-points, 1,350-point k-mesh for the density of states): 34 s each on 16 vCPUs (AMD EPYC).", "Of these, the runs added for the analysis of the shells (methods run: r²SCAN) used 9.1 vCPU-minutes.", "Of these, the runs added for the analysis of the Fermi level (methods run: r²SCAN) used 9.1 vCPU-minutes.", "A calculation may also rest on runs that weren't added for it."]}}